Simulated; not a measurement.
{"material": "amorphous SiO₂/largely crystalline HfO₂ with an oxide layer of 50% Ga and 50% In, at 10.9×10¹⁴ cations/cm²", "family": "thinner and thicker dipole layers between amorphous silica and largely crystalline hafnia", "design": {"dopant": "In", "codopant": "Ga", "share": 50, "cations": 12}, "added_cations_1e14_per_cm2": {"Ga": 5.44, "In": 5.44}, "method": "Learned potentials made this structure. NEP89 quenched the two films, and PET-MAD relaxed them, and then, with every mass set to 25 u, melted the middle of the stack at 5000 K, held it at 3200 K for 4.5 ps, cooled it to 1400 K in 9 ps and then to 100 K, and relaxed it. r²SCAN at 500 eV (PAW, Γ point, dipole correction) then relaxed it for up to 12 steps, towards 0.12 eV/Å. Atoms tagged 0 stayed where the potentials put them, and those tagged 2 moved as one body. The undoped stacks' and crystalline oxides' values were calculated beforehand in the DFT code, with the same PAW files. A threshold shift is the vacuum step of a blank, which is the same stack with a layer of HfO₂, less this stack's. The blank's layer has as many cations as this one. What HSE06 adds to the blank is taken from a blank with eight. No cell was tested for whether bonds still join the silica to the hafnia.", "check_against_measurements": "At this dose the method failed its check. With La, Al and Y, mean shifts from the blank were 0.37 V off, where predicting no shift gives 0.29, though the three came out in the measured order. From the stack with no layer, which wasn't the check's zero, they were 0.20 V off. The measured values were interpolated or scaled from other doses, and the other elements and quantities are unchecked at this one. No measured shift was compared for Ga. No measured shift was compared for In.", "limits": "There is no silicon channel, gate metal or fixed charge, and the layer was put at the interface by hand. The potentials have no explicit long-range electrostatics. PET-MAD's energies favour large dipoles more than r²SCAN's do, so it probably exaggerates differences between layers. The slab's free faces can set its gap. The melt's height is fixed by an assumed volume for each oxide, which the added thickness mostly repeats.", "note": "This is one small glass. Its step scatters from glass to glass by 0.6 to 1.2 V, depending on the layer, so only the mean of many is a prediction. A state's shares are as the DFT code divides it among the atoms, and another division would give other shares.", "zero_of_the_shifts": "The blank only adds HfO₂ to HfO₂, which should shift nothing, yet its vacuum step lies 0.41 ± 0.05 V from that of the stack with no layer, for an unknown cause. So the zero of these shifts is unsure by about that much, and those from the blank were mostly more negative than the measured ones. This layer's mean shift is negative from the blank and positive from the stack with no layer, so the calculation doesn't show which way it moves a threshold.", "threshold_shift_of_all_cells_V": {"mean": -0.045, "standard_error": 0.074, "cells": 126, "mean_from_the_stack_with_no_layer": 0.359}, "r2SCAN": {"vacuum_step_hafnia_less_silica_eV": -1.42, "slab_gap_eV": 3.194, "highest_filled_state_shares": {"O": 0.95, "Si": 0.0, "Hf": 0.04, "In": 0.0, "Ga": 0.0}, "lowest_empty_state_shares": {"O": 0.57, "Si": 0.02, "Hf": 0.05, "In": 0.26, "Ga": 0.11}, "threshold_shift_V": -0.709, "largest_force_left_eV_per_angstrom": 0.12, "dopants": {"Ga": {"effective_coordination_number": 4.09, "oxygen_bond_angstrom": 1.854, "share_of_its_oxygens_on_Si": 0.14, "share_of_its_oxygens_on_Hf": 0.71}, "In": {"effective_coordination_number": 4.98, "oxygen_bond_angstrom": 2.134, "share_of_its_oxygens_on_Si": 0.19, "share_of_its_oxygens_on_Hf": 0.69}}, "Si_O_Si_bridges": 43, "oxygens_on_one_Si": 10, "O_O_bonds": 0}, "structure_from_the_learned_potentials": {"cell_angstrom": [10.5, 10.5, 30.0], "elements": "O Si O O O O O O O O O O O Si Si Si O O Si Si O O O O Si Si O Si Si O Si O Si O O O O Si O Si Si O O O Si O O O O O Si O O O O O O O Si O Si O Si O O Si Si Si Si O O O O Hf O O O Hf O O O Hf O O Hf O O Hf Hf O O Hf O O O O Hf O O O O Hf Hf O Hf O Hf Hf O Hf O O O Hf O O Hf O O Hf O O O Hf Hf O Hf O O O O Hf Hf O O Hf O O O O O Hf O O O In O O O O Ga In O O O O O O Ga Ga Ga In In O Ga O In Ga O O O O In O", "tags": "100110001110111100110010000011100110110001111101011010011110000111001100121121222111221122211111122121222221211212221121221121112212211221112221111111111111111111111111111111", "positions_angstrom": [[7.326, 9.74, 11.849], [8.002, 7.991, 6.12], [7.133, 3.147, 7.491], [7.825, 6.574, 9.512], [6.122, 2.715, 12.041], [8.863, 3.274, 5.583], [6.727, 7.056, 5.734], [1.797, 2.548, 8.57], [5.637, 5.831, 13.685], [4.352, 2.924, 13.981], [4.174, 5.188, 16.314], [3.029, 1.208, 6.656], [9.554, 8.622, 12.927], [5.711, 9.806, 12.079], [0.95, 5.046, 11.228], [5.677, 2.091, 13.435], [7.755, 9.486, 5.458], [6.931, 1.698, 5.234], [7.246, 3.174, 10.989], [0.313, 9.553, 13.469], [6.109, 5.636, 7.866], [7.339, 0.576, 7.595], [0.329, 4.214, 9.928], [2.779, 5.827, 8.472], [5.842, 5.8, 6.279], [6.678, 1.872, 8.362], [9.803, 2.257, 8.039], [6.895, 0.259, 6.036], [3.651, 9.531, 9.746], [5.188, 8.39, 12.711], [6.232, 7.31, 13.371], [10.271, 7.116, 8.251], [10.006, 3.238, 6.72], [2.431, 0.034, 10.083], [5.472, 0.497, 13.194], [5.298, 10.439, 6.038], [6.665, 4.411, 10.18], [9.6, 3.842, 13.075], [10.113, 4.796, 7.166], [2.876, 5.554, 6.872], [8.895, 7.682, 8.91], [7.279, 1.982, 9.864], [9.411, 2.615, 14.104], [4.901, 9.983, 10.707], [8.394, 8.499, 11.767], [2.54, 5.468, 10.954], [8.03, 8.326, 7.705], [5.001, 6.319, 10.063], [1.516, 6.285, 6.287], [2.728, 0.753, 15.016], [1.578, 0.848, 11.199], [4.183, 9.732, 8.204], [1.438, 8.424, 13.974], [0.881, 2.665, 6.071], [4.234, 6.1, 6.148], [9.084, 8.542, 10.289], [2.533, 1.805, 12.072], [0.86, 10.311, 12.193], [3.37, 6.397, 9.883], [3.01, 3.944, 6.679], [10.464, 6.344, 6.828], [6.355, 4.455, 5.464], [4.367, 0.51, 7.242], [7.509, 7.232, 12.337], [0.335, 1.604, 10.465], [6.414, 5.788, 9.425], [2.219, 2.569, 6.99], [7.271, 3.165, 5.878], [0.359, 2.7, 9.288], [3.126, 8.011, 9.984], [9.401, 7.14, 5.821], [5.075, 1.674, 8.144], [0.228, 9.818, 20.707], [9.115, 9.867, 24.338], [3.846, 6.768, 21.052], [2.939, 9.229, 20.018], [5.614, 8.404, 22.944], [0.534, 3.047, 19.423], [2.115, 0.626, 22.758], [2.115, 3.152, 22.946], [7.365, 0.661, 24.714], [9.13, 6.063, 20.563], [6.665, 2.65, 14.631], [8.924, 9.837, 18.612], [7.364, 7.285, 23.234], [3.863, 5.911, 24.705], [3.828, 2.222, 17.284], [5.719, 0.329, 20.715], [2.115, 9.869, 24.339], [3.866, 8.719, 24.765], [9.113, 0.621, 22.755], [7.412, 8.476, 19.261], [7.382, 7.172, 21.042], [8.1, 0.255, 15.896], [3.893, 1.433, 21.039], [6.896, 5.457, 16.208], [9.881, 9.828, 16.687], [3.865, 0.661, 24.709], [2.115, 8.402, 22.947], [1.244, 5.912, 15.784], [5.615, 5.878, 22.753], [1.96, 5.885, 20.522], [3.864, 2.036, 23.238], [9.114, 3.147, 22.949], [5.615, 4.62, 24.334], [7.362, 3.471, 24.764], [3.863, 7.287, 23.236], [5.544, 4.468, 15.1], [7.364, 8.719, 24.761], [1.851, 1.55, 16.782], [8.676, 6.869, 18.757], [0.366, 3.468, 24.764], [1.89, 1.424, 18.998], [5.616, 9.87, 24.338], [9.116, 8.398, 22.946], [0.362, 5.909, 24.714], [9.2, 0.481, 20.506], [5.485, 9.182, 19.635], [9.118, 5.871, 22.753], [1.957, 0.215, 20.674], [2.109, 5.875, 22.755], [3.865, 3.47, 24.764], [6.976, 2.641, 17.211], [8.596, 2.271, 15.874], [0.364, 7.282, 23.239], [10.231, 1.491, 16.801], [7.208, 2.932, 19.332], [0.099, 4.952, 19.748], [0.365, 8.718, 24.766], [7.364, 5.912, 24.706], [2.625, 6.571, 18.697], [2.114, 4.619, 24.337], [7.364, 2.034, 23.24], [9.379, 4.178, 16.594], [7.78, 4.586, 20.314], [0.365, 2.033, 23.238], [5.614, 3.153, 22.944], [9.342, 5.18, 13.993], [7.562, 9.838, 20.817], [0.385, 7.017, 21.146], [5.617, 0.627, 22.757], [9.115, 4.618, 24.338], [0.362, 0.659, 24.71], [9.673, 7.892, 15.945], [9.154, 2.208, 19.247], [3.743, 2.748, 19.323], [5.777, 1.344, 18.996], [10.403, 10.376, 14.735], [0.65, 3.965, 12.479], [5.209, 10.473, 16.129], [0.654, 4.198, 16.082], [2.738, 9.298, 15.471], [1.411, 9.973, 16.997], [7.251, 1.827, 21.066], [5.394, 3.916, 19.633], [6.559, 7.996, 14.818], [6.974, 8.462, 17.273], [1.62, 2.956, 15.149], [2.606, 2.184, 13.816], [6.737, 9.566, 15.804], [5.485, 1.438, 17.136], [0.156, 6.735, 13.86], [8.792, 6.214, 16.726], [0.252, 6.384, 11.764], [4.048, 7.904, 19.512], [3.666, 7.772, 16.385], [5.581, 6.99, 16.782], [2.7, 6.231, 16.873], [5.523, 6.841, 18.869], [8.596, 3.569, 11.789], [1.408, 3.498, 17.63], [0.389, 1.887, 21.132], [5.805, 5.659, 20.622], [2.337, 3.95, 20.267]]}, "structure_after_r2SCAN": {"cell_angstrom": [10.5, 10.5, 30.0], "elements": "O Si O O O O O O O O O O O Si Si Si O O Si Si O O O O Si Si O Si Si O Si O Si O O O O Si O Si Si O O O Si O O O O O Si O O O O O O O Si O Si O Si O O Si Si Si Si O O O O Hf O O O Hf O O O Hf O O Hf O O Hf Hf O O Hf O O O O Hf O O O O Hf Hf O Hf O Hf Hf O Hf O O O Hf O O Hf O O Hf O O O Hf Hf O Hf O O O O Hf Hf O O Hf O O O O O Hf O O O In O O O O Ga In O O O O O O Ga Ga Ga In In O Ga O In Ga O O O O In O", "tags": "100110001110111100110010000011100110110001111101011010011110000111001100121121222111221122211111122121222221211212221121221121112212211221112221111111111111111111111111111111", "positions_angstrom": [[7.259, 9.547, 11.746], [8.002, 7.991, 6.12], [7.133, 3.147, 7.491], [7.805, 6.577, 9.504], [6.095, 2.538, 11.964], [8.863, 3.274, 5.583], [6.727, 7.056, 5.734], [1.797, 2.548, 8.57], [5.602, 5.538, 13.39], [4.313, 2.639, 13.822], [4.105, 4.812, 16.026], [3.029, 1.208, 6.656], [9.51, 8.506, 12.884], [5.652, 9.577, 11.981], [0.911, 4.969, 11.236], [5.651, 1.814, 13.308], [7.755, 9.486, 5.458], [6.931, 1.698, 5.234], [7.218, 3.12, 10.968], [0.337, 9.382, 13.363], [6.109, 5.636, 7.866], [7.339, 0.576, 7.595], [0.295, 4.165, 9.93], [2.779, 5.827, 8.472], [5.842, 5.8, 6.279], [6.678, 1.872, 8.362], [9.803, 2.257, 8.039], [6.895, 0.259, 6.036], [3.575, 9.463, 9.688], [5.15, 8.13, 12.545], [6.202, 7.023, 13.154], [10.271, 7.116, 8.251], [10.006, 3.238, 6.72], [2.314, -0.066, 9.919], [5.422, 0.236, 13.112], [5.298, 10.439, 6.038], [6.641, 4.388, 10.198], [9.563, 3.686, 13.06], [10.113, 4.796, 7.166], [2.876, 5.554, 6.872], [8.895, 7.682, 8.91], [7.316, 1.96, 9.834], [9.376, 2.401, 14.012], [4.793, 9.899, 10.68], [8.386, 8.36, 11.712], [2.493, 5.422, 10.958], [8.03, 8.326, 7.705], [4.98, 6.28, 10.071], [1.516, 6.285, 6.287], [2.74, 0.417, 14.765], [1.506, 0.722, 11.075], [4.183, 9.732, 8.204], [1.452, 8.231, 13.83], [0.881, 2.665, 6.071], [4.234, 6.1, 6.148], [9.134, 8.516, 10.274], [2.509, 1.671, 11.894], [0.851, 10.166, 12.089], [3.346, 6.346, 9.898], [3.01, 3.944, 6.679], [10.464, 6.344, 6.828], [6.355, 4.455, 5.464], [4.367, 0.51, 7.242], [7.527, 7.04, 12.194], [0.266, 1.531, 10.412], [6.402, 5.767, 9.427], [2.219, 2.569, 6.99], [7.271, 3.165, 5.878], [0.348, 2.667, 9.276], [3.074, 7.953, 9.97], [9.401, 7.14, 5.821], [5.075, 1.674, 8.144], [0.162, 9.233, 20.467], [9.022, 9.215, 24.106], [3.762, 6.178, 20.826], [2.931, 8.706, 19.833], [5.521, 7.751, 22.712], [0.41, 2.451, 19.144], [2.022, -0.026, 22.526], [2.022, 2.499, 22.714], [7.272, 0.008, 24.481], [9.052, 5.458, 20.316], [6.628, 2.33, 14.515], [8.891, 9.307, 18.402], [7.271, 6.632, 23.002], [3.77, 5.259, 24.473], [3.766, 1.728, 17.063], [5.602, -0.279, 20.475], [2.022, 9.216, 24.107], [3.773, 8.067, 24.533], [9.02, -0.032, 22.522], [7.363, 7.906, 19.054], [7.303, 6.578, 20.805], [8.087, -0.166, 15.723], [3.803, 0.859, 20.83], [6.849, 5.045, 15.962], [9.889, 9.429, 16.53], [3.772, 0.009, 24.477], [2.022, 7.749, 22.715], [1.17, 5.532, 15.646], [5.522, 5.225, 22.52], [1.871, 5.279, 20.303], [3.771, 1.384, 23.006], [9.021, 2.494, 22.717], [5.522, 3.968, 24.102], [7.268, 2.818, 24.532], [3.77, 6.635, 23.004], [5.488, 4.17, 14.807], [7.27, 8.066, 24.529], [1.814, 1.133, 16.53], [8.643, 6.316, 18.52], [0.273, 2.816, 24.532], [1.82, 0.892, 18.755], [5.522, 9.217, 24.106], [9.023, 7.746, 22.714], [0.269, 5.257, 24.482], [9.121, -0.11, 20.289], [5.424, 8.593, 19.365], [9.025, 5.218, 22.521], [1.872, -0.34, 20.433], [2.016, 5.223, 22.523], [3.772, 2.818, 24.532], [6.939, 2.107, 17.058], [8.572, 1.869, 15.75], [0.271, 6.629, 23.007], [10.187, 1.091, 16.756], [7.101, 2.346, 19.16], [0.009, 4.349, 19.518], [0.272, 8.065, 24.533], [7.271, 5.26, 24.473], [2.554, 6.062, 18.504], [2.021, 3.967, 24.105], [7.27, 1.381, 23.007], [9.346, 3.738, 16.513], [7.68, 4.002, 20.104], [0.272, 1.38, 23.006], [5.521, 2.501, 22.711], [9.282, 4.99, 14.022], [7.473, 9.25, 20.585], [0.294, 6.403, 20.921], [5.524, -0.025, 22.525], [9.022, 3.966, 24.106], [0.269, 0.006, 24.477], [9.647, 7.517, 15.708], [9.028, 1.635, 19.074], [3.638, 2.193, 19.129], [5.657, 0.773, 18.775], [10.415, 10.196, 14.635], [0.611, 3.864, 12.469], [5.158, 9.957, 15.934], [0.612, 3.807, 15.953], [2.906, 8.98, 15.286], [1.429, 9.554, 16.747], [7.125, 1.208, 20.855], [5.289, 3.348, 19.413], [6.507, 7.614, 14.633], [6.982, 7.961, 17.065], [1.526, 2.573, 14.962], [2.587, 1.901, 13.653], [6.752, 9.129, 15.654], [5.416, 0.961, 16.915], [0.08, 6.588, 13.873], [8.743, 5.785, 16.445], [0.172, 6.277, 11.785], [3.965, 7.33, 19.286], [3.619, 7.379, 16.263], [5.526, 6.567, 16.572], [2.655, 5.823, 16.678], [5.458, 6.271, 18.63], [8.548, 3.503, 11.785], [1.417, 3.056, 17.444], [0.302, 1.293, 20.887], [5.712, 5.091, 20.382], [2.218, 3.358, 20.078]]}, "run_times": ["melt and quench of 2 cells with the learned potential PET-MAD, 64 runs (174 atoms): 2,272 to 5,808 s each on 4 vCPUs (AMD EPYC, Intel Xeon).", "r²SCAN relaxation, 127 runs (174 atoms): 98 to 1,355 s each on 16 vCPUs (AMD EPYC, Intel Xeon).", "HSE06 single point, 4 runs (174 atoms): 565 to 763 s each on 16 vCPUs (AMD EPYC)."]}